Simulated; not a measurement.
{"formula": "La6AgSn", "space_group": "I4/mmm", "property": "relaxed structure and formation energy", "method": {"name": "r²SCAN", "program": "dft", "known_error": "On alloys and other crystals with few anions or none in our tests, it missed measured formation enthalpies by 0.05 eV per atom and volumes by 1.5% on average. Its competing phases and elements may have used any of our builds. Put on one zero, their energies agreed within 0.13 meV per atom in nine of ten, but about one magnetic run in fifty ended in another state."}, "notes": ["The values with spin–orbit coupling rest on a further run, with no atom moved. All the others leave it out.", "The hull is built from a list of measured and predicted phases of these elements, in the same method. Most of those were relaxed by a learned potential and then loosely by DFT, which in a few left the potential's cell as it was.", "In our tests the cohesive energies of 22 transition metals missed by 0.4 eV per atom on average, and a compound carries its elements' errors in proportion.", "The states at the Fermi level are averaged over about 0.1 eV.", "A label such as La1 counts that element's sites, in the structure's order.", "The formation energy is relative to double hcp La, fcc Ag and grey Sn.", "Our list of phases has no other structure of this formula, so none was compared.", "r²SCAN puts grey tin, the reference for Sn, about 0.1 eV per atom too far below white tin, the metal (against the real difference in Mehl et al., arXiv:2010.07168). So a metal's formation energy can be about 0.1 eV too high for each Sn atom, as our fit to measured intermetallics also finds, with a wide scatter. That changes its energy above the hull only where elemental Sn is a competing phase."], "structure": {"cell": {"a": 5.7, "c": 16.062}, "sites": [["La", "4e", 0, 0, 0.275], ["La", "8g", 0, 0.5, 0.11], ["Ag", "2a", 0, 0, 0], ["Sn", "2b", 0, 0, 0.5]], "relaxed_in": "r²SCAN", "before_relaxation": {"source": "a calculated one from the Alexandria database", "space_group": "I4/mmm", "cell": {"a": 5.678, "c": 16.158}, "sites": [["La", "4e", 0, 0, 0.2721], ["La", "8g", 0, 0.5, 0.1098], ["Ag", "2a", 0, 0, 0], ["Sn", "2b", 0, 0, 0.5]]}}, "values": {"formation_energy_eV_per_atom": -0.286, "energy_above_hull_meV_per_atom": 60, "cohesive_energy_eV_per_atom": 4.0, "band_gap_eV": 0.0, "states_at_fermi_level_per_eV_per_atom": 0.76, "unenhanced_sommerfeld_coefficient_mJ_per_K2_per_mol_of_atoms": 1.79, "density_g_per_cm3": 6.75, "volume_Å3_per_atom": 32.61, "magnetic_order": "none", "formation_energy_with_spin_orbit_eV_per_atom": -0.285, "band_gap_with_spin_orbit_eV": 0.0, "states_at_fermi_level_with_spin_orbit_per_eV_per_atom": 0.77, "dimensions_of_bonding": 3, "is_polar": false, "nearest_neighbours_Å": {"La–Ag": 3.35, "La–Sn": 3.35, "La–La": 3.4}, "neighbours": {"La1": "12 La (4 at 3.40, 4 at 3.89 and 4 at 4.11 Å) and 1 Sn at 3.61 Å", "La2": "2 Ag at 3.35 Å, 2 Sn at 3.35 Å and 9 La at 3.40 to 4.03 Å", "Ag": "8 La at 3.35 Å [cube]", "Sn": "10 La (8 at 3.35 and 2 at 3.61 Å)"}, "lowest_mixture_of_other_formulas": [{"formula": "La3Sn", "space_group": "Pm-3m", "share_of_atoms": 0.5, "formation_energy_eV_per_atom": -0.556, "structure_is_from": "the Materials Project"}, {"formula": "La2Ag", "space_group": "Pnma", "share_of_atoms": 0.375, "formation_energy_eV_per_atom": -0.181, "structure_is_by_analogy": true}, {"formula": "La", "share_of_atoms": 0.125}], "energy_above_that_mixture_meV_per_atom": 60}, "notes_on_the_results": {"notes": ["DFT reaches this structure both by itself and after a learned potential has taken the relaxation's first steps. No distortion of lower symmetry was looked for, except any that an order of spins or orbitals brings, so the crystal may be unstable against one.", "No lower state came from starting with parallel or opposed spins."]}, "run_times": {"relaxation_and_ground_state": ["The learned potential PET-MAD, first guess at the structure, which DFT may not use (8 atoms): 15 s on 4 vCPUs (AMD EPYC).", "r²SCAN single point, 16 runs: from 7 s (8 atoms, 147 k-points, light settings) to 47 s (16 atoms, 72 k-points, spin-polarised, light settings) on 4 vCPUs, summing to 5.8 min.", "r²SCAN single point, 2 runs (16 atoms, 72 k-points, spin-polarised, light settings): 23 to 25 s each on 16 vCPUs (AMD EPYC).", "r²SCAN relaxation, 2 runs (8 atoms, 147 k-points, spin-polarised, 8 steps): 24 to 35 s each on 16 vCPUs (AMD EPYC).", "r²SCAN relaxation, 2 runs (8 atoms): 10 s (147 k-points, 2 steps) and 11 s (75 k-points, 4 steps) on 4 vCPUs (Intel Xeon).", "r²SCAN single point with band energies (8 atoms, 200 k-points, bands at 87 k-points): 30 s on 4 vCPUs (AMD EPYC).", "r²SCAN single point with density of states (8 atoms, 75 k-points, 600-point k-mesh for the density of states): 24 s on 4 vCPUs (Intel Xeon).", "r²SCAN+SOC single point with density of states (8 atoms, 75 k-points, 600-point k-mesh for the density of states): 26 s on 16 vCPUs (AMD EPYC).", "Together these used 65 vCPU-minutes."]}}